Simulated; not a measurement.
{"formula": "TaRuRhCu", "space_group": "F-43m", "property": "optical response and colour of a metal", "method": {"name": "r²SCAN", "program": "dft", "known_error": "In our tests on 21 metals, its reflectance near 633 nm missed the measured one by 4 percentage points in the median, but by 19 to 28 in copper, TiN and AuAl₂, and in an earlier test by 38 in VN."}, "notes": ["The spectrum is that of independent particles, without local fields or spin–orbit coupling. The free electrons' damping isn't calculated, but taken as 0.1 eV. The transitions between bands are smeared by 0.1 eV, and their lifetimes, which would smooth peaks and dips, are left out.", "A reflectance is a flat surface's at normal incidence, and the colour is that of its mirror reflection in daylight. They and ε are means over polarisations. The film is free-standing and has that mean ε, and the sunlight is AM1.5G. The sphere is far smaller than the wavelength, and a value for a range is a mean over photon energy. The dip is the lowest clear local minimum from 390 to 750 nm, and its place is only rough.", "r²SCAN puts the filled d bands of Cu too high, so any transitions from them begin too low, in a true metal by some tenths of an eV.", "The lowest plasmon is taken as the first energy at which ε₁ rises through zero with an ε₂ under 2, or under 5 if that zero is sharp. The strongest peak of energy loss can lie far higher. Over 8 eV ε₁ often grazes zero, so the plasmon can be many eV wide, and another zero could have counted. Its energy hasn't been tested against measurement."], "structure": {"cell": {"a": 6.1}, "sites": [["Ta", "4a", 0, 0, 0], ["Ru", "4c", 0.25, 0.25, 0.25], ["Rh", "4d", 0.75, 0.75, 0.75], ["Cu", "4b", 0.5, 0.5, 0.5]], "relaxed_in": "r²SCAN", "starting_structure": "a calculated one from the Alexandria database"}, "values": {"unscreened_plasma_energy_of_free_electrons_eV": 4.62, "lowest_plasmon_eV": 10.87, "interband_onset_eV": null, "reflectance_percent": {"450 nm": 57, "550 nm": 52, "633 nm": 50, "650 nm": 53}, "permittivity_at_633_nm": {"ε1": 4.3, "ε2": 20}, "dip_in_reflectance": {"wavelength_nm": 620, "reflectance_percent": 50}, "interband_ε2": {"0.5 eV": 76, "0.75 eV": 49, "1 eV": 13, "1.25 eV": 29, "1.5 eV": 32, "2 eV": 20, "3 eV": 21, "5 eV": 10}, "colour_CIELAB": {"L*": 77, "a*": 0, "b*": -4, "C*": 4}, "sunlight_absorbed_by_an_opaque_piece_percent": 42, "daylight_through_a_10_nm_film_percent": 19, "absorption_of_a_small_sphere_in_water_um2_per_um3": {"400 to 700 nm": 9.4, "700 to 1350 nm": 4.5}, "mean_interband_ε2_from_800_to_2500_nm": 36}, "ground_state": {"method": "r²SCAN", "program": "dft", "energy_above_hull_meV_per_atom": 78, "magnetic_order": "none"}, "notes_on_the_results": {"notes": ["The mean ε₁ first rises through zero at 1.01 eV, but with an ε₂ of 15 that is too damped to count as a plasmon. The lowest zero that is sharp, or has little loss, is the plasmon at 10.87 eV.", "Up to 8 eV, the mean ε₂ of the transitions between bands has local peaks of 33 at 1.5 eV, 31 at 2.8 eV and 26 at 3.9 eV. It is already over 1 at 0.3 eV, the lowest energy that is looked at, so no onset is given. A clear window, in which it stays under 1 just above the plasmon, is looked for only where the plasmon lies under 5 eV.", "Between 0.5 and 5 eV, a small sphere of it in water absorbs with its most prominent peak at 3.56 eV, where its cross-section for each volume is 21 μm² per μm³ and ε is −0.60 + 17i. By 5 eV that cross-section has risen further, to 49. The sphere's plasmon needs ε₁ near −3.5 and a small ε₂."]}, "run_times": {"this_property": ["r²SCAN single point with independent-particle optics (4 atoms, 1,024 k-points, 67 bands, k·p interpolation between the k-points): 46 s on 4 vCPUs (Intel Xeon)."]}}